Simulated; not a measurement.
{"formula": "Cs2TeI6", "space_group": "Fm-3m", "property": "point defect", "of": {"defect": "Ba on Cs's site"}, "method": {"name": "r²SCAN+rVV10 supercell at one k-point, searched from several starting structures in PBEsol, corrected for its size, and set against HSE06's band edges", "program": "VASP 6.6.1, with our DFT code for the band edges and the permittivity, and pydefect 0.10.1 for the correction"}, "notes": ["Charges from +1 to −1 were calculated, in a supercell of 54 atoms whose images lie 14.3 Å apart. There, at one mean-value k-point, away from Γ, VASP relaxed twelve defect structures with PBEsol, and then, with r²SCAN+rVV10, the best at each charge that the defect held. A relaxation stops, often at its first step in the second functional, once it is predicted to gain under 4 meV more in the first or 8 meV in the second, and that gain is counted. One that runs out of steps may have up to 50 meV left. The size correction (after Kumagai and Oba) uses a static permittivity of 9.0.", "Only the nearest neighbours are listed, so longer bonds may be left out.", "The remaining notes are on the crystal's structure and ground state.", "The gap of a halide in r²SCAN+rVV10 is typically 25 to 35% too narrow, by our tests.", "With spin–orbit coupling a gap in r²SCAN+rVV10 is usually too narrow, so it needn't be nearer the real one than the gap without."], "caution": "Some of these results are doubtful; see the notes after them.", "values": {"host_band_gap_eV": 1.77, "stable_charges": [1, 0], "further_charges_may_be_stable": true, "transition_levels": [{"charges": "+1/0", "above_valence_band_eV": 1.44, "below_conduction_band_eV": 0.33, "kind": "electron localised at the defect"}], "formation_energy_with_fermi_level_at_valence_band_top_eV": {"+1": -0.1, "0": 1.34, "-1": 3.6}, "formation_energy_with_fermi_level_in_mid_gap_eV": 0.79, "growth_for_these_energies": {"chemical_potentials_from_elements_at_0_K_eV": {"Ba": -5.67, "Cs": -3.26}, "in_equilibrium_with": ["elemental Te", "solid CsI from the Materials Project", "solid CsBa₂I₅ (structure by analogy)"]}, "unpaired_electrons": {"+1": 0, "0": 1}, "capture_of_a_carrier": {"charge_before": 0, "captures": "hole", "zero_phonon_line_eV": 1.44, "relaxation_energy_eV": 0.59, "mean_phonon_energy_meV": 10, "huang_rhys_factor": 61.4, "classical_barrier_to_nonradiative_capture_eV": 0.31, "emission_peak_if_radiative_eV": 0.85, "emission_width_at_300_K_eV": 0.41}}, "structure": {"cell": {"a": 11.683}, "sites": [["Cs", "8c", 0.25, 0.25, 0.25], ["Te", "4a", 0, 0, 0], ["I", "24e", 0.252, 0, 0]], "relaxed_in": "r²SCAN+rVV10", "starting_structure": "a calculated one from the Materials Project"}, "ground_state": {"method": "r²SCAN+rVV10", "program": "our DFT code", "energy_above_hull_meV_per_atom": 0, "magnetic_order": "none"}, "notes_on_the_results": {"notes": ["Aligned by the mean electrostatic potential, HSE06's valence-band top lies 0.19 eV below r²SCAN+rVV10's, and its conduction-band bottom 0.13 eV above r²SCAN+rVV10's, whose gap is 1.46 eV with the supercell's settings. These values leave out spin–orbit coupling, which narrows the ground state's gap by 0.23 eV. Unless it is said below, a deep level stays put while those edges move, so its depth changes by that edge's shift.", "At the level (+1/0) the electron is localised in an antibonding orbital around one Te (one with 6 I neighbours). Its energy is taken from the orbital that it fills, in the distorted cell with that orbital empty, since r²SCAN would spread it out, and moves with the conduction-band bottom from r²SCAN to HSE06. It isn't known whether the defect can turn negative, since no starting structure put a second electron into the first one's distortion.", "At a charge of +1, it has 9 I at 3.74 to 4.48 Å, where Cs had 12 I at 4.13 Å (of which 3 I are now 4.59 to 4.69 Å away), and lies 0.5 Å off the site. At a charge of 0 the defect has the localised electron. 39% of its orbital is on one Te, with 42% in all on two I nearby. The Te's 6 bonds to I, of 2.91 to 2.99 Å, change by between −0.03 and +0.32 Å.", "At a charge of −1 it or the atoms near it can rearrange, but the best such structure that was found misses being stable by 0.48 eV where it comes nearest: it has 8 I at 3.49 to 3.77 Å, where Cs had 12 I at 4.13 Å (of which 4 I are now 4.95 to 5.06 Å away), and lies 1.0 Å off the site.", "By these energies the crystal can't form from I₂ at 1000 K and 1 bar (−1.06 eV for I), so the growth that needs the least of that gas is taken, whether or not it is the best.", "At a charge of 0 the defect can capture a hole from the valence-band top, which frees 1.44 eV. The atoms then move, by 9.7 amu^½ Å in mass-weighted distance, and give 0.59 eV to phonons, so the emission peaks at 0.85 eV. Of that relaxation, 0.11 eV is the correction for the cell's size, mostly for the ions' polarisation beyond it. The motion and its forces are only those within the cell. By the forces that set off that motion, the phonons' mean energy is 10 meV, and so the Huang–Rhys factor is 61. That makes the band 0.18 eV wide at half its height in the cold, and 0.41 eV at 300 K. The two states' parabolas cross 0.31 eV up, which is the classical barrier to capture without light. Any error in HSE06's gap passes into these energies. Stiff modes rule the phonons' mean energy, so the Huang–Rhys factor is a lower bound. In our tests in GaN, this method's emission peaks were 0.15 to 0.9 eV too low.", "With the Fermi level less than 0.10 eV above the valence-band top its energy is below zero, so it would form until it had pushed the Fermi level back."], "on_the_method": {"known_error": "Twenty donors' levels were 0.15 eV from measured ones on average, but the seven deeper than 0.1 eV were 0.4 off and the worst 1.4; formation energies were 0.5 eV off for Schottky and Frenkel pairs, nearly all in halides, and a like calculation of neutral oxygen vacancies was 0.8 eV off."}}, "run_times": {"this_property": ["Our DFT code, r²SCAN single point, 2 runs (9 atoms): 7 s (3×3×3 k-mesh) and 9 s (5×5×5 k-mesh) on 4 vCPUs (Intel Xeon).", "Our DFT code, r²SCAN single point with band energies, 3 runs (9 atoms, 3×3×3 k-mesh): from 9 s (bands at 15 k-points) to 11 s (bands at 22 k-points) on 4 vCPUs (Intel Xeon), summing to 30 s.", "Our DFT code, HSE06 single point (9 atoms, 4×4×4 k-mesh): 51 s on 16 vCPUs (Intel Xeon).", "Our DFT code, r²SCAN single point with band energies (9 atoms, 4×4×4 k-mesh, bands at 4 k-points): 11 s on 4 vCPUs (Intel Xeon).", "Our DFT code, r²SCAN DFPT Γ-point phonons, permittivity and Born charges with their ground state (9 atoms, 4×4×4 k-mesh, further k-points of its own for the field's response): 54 s on 16 vCPUs (Intel Xeon).", "pydefect, finite-size charge corrections, 20 runs: 2 to 3 s each on 4 vCPUs, summing to 47 s.", "Its runs, timed or not, include those on the perfect crystal, and any on an element, but not those behind its hull of competing phases."]}}